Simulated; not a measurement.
{"formula": "Zr8FeIr3", "space_group": "C222", "property": "magnetic moments under pressure", "method": {"name": "r²SCAN, from cells of slightly less and more volume with the shape and atoms relaxed, at 0 K", "program": "dft", "known_error": "In our tests of r²SCAN on three strongly magnetic metals, the net moment's fall with pressure was within 12% of the measured one in two of them, but three times too small in YFe₂, and in 29 crystals whose d ln m/d ln V was 1 or more, another meta-GGA found no magnetic order in half, and typically differed by a factor of two in the rest."}, "notes": ["The values leave out spin–orbit coupling.", "The remaining notes are on the crystal's structure and ground state.", "r²SCAN puts the magnetic metals Cr, Fe and Co too low in energy beside many of their compounds, so one that has been made can seem unstable, most of all where that element is among its competing phases.", "r²SCAN can give a metal moments that are too large, or that the real one lacks, and can choose the wrong order."], "caution": "The crystal's structure or ground state is in some doubt; see the notes after the results.", "values": {"log_moment_slope_with_log_volume": 3.42, "hydrostatic_bulk_modulus_GPa": 133}, "structure": {"cell": {"a": 5.775, "b": 9.138, "c": 9.14}, "sites": [["Zr", "4k", 0.25, 0.25, 0.0738], ["Zr", "4k", 0.25, 0.25, 0.4239], ["Zr", "8l", 0.247, 0.0745, 0.7541], ["Fe", "2a", 0, 0, 0], ["Ir", "2b", 0, 0.5, 0], ["Ir", "2c", 0.5, 0, 0.5], ["Ir", "2d", 0, 0, 0.5]], "relaxed_in": "r²SCAN", "starting_structure": "a calculated one, made by putting other elements into a structure from the Materials Project or the Crystallography Open Database and relaxing it with the learned potential PET-OMat"}, "ground_state": {"method": "r²SCAN", "program": "dft", "energy_above_hull_meV_per_atom": 52, "magnetic_order": "antiferromagnetic"}, "notes_on_the_results": {"notes": ["With 2% less and more volume (steps of 0.02 in ln V), and the shape and atoms relaxed, in the same magnetic order, the pressure changes by +2.75 and −2.58 GPa, which is a bulk modulus of 133 GPa. Each 1% of volume changes a by 0.40%, b by 0.31% and c by 0.29%.", "The integral of the spin density's size, which is 0.28 μB per atom, changes by −6.84% when squeezed and by +6.84% when stretched, so d ln m/d ln V is 3.42.", "The remaining notes are on the crystal's structure and ground state.", "In its magnetic order, a distortion shifts atoms by up to 0.02 Å, which is averaged out in the structure that is given."]}, "run_times": {"this_property": ["r²SCAN relaxation in a fixed cell, 9 runs (24 atoms, 192 k-points, spin-polarised): from 6.5 min (4 steps) to 12 min (5 steps) on 16 vCPUs, summing to 77 min."]}}